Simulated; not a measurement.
{"series": "Films of Mg2Cu3Si (space group P6_3/mmc) with diffuse faces", "what_changes": "the face and the current's direction", "about": "These values are gathered from the members' own records, and the series may have further members that aren't given here. A pair of members is compared in the methods that have both. The methods disagree on it if two put it in opposite orders, each by more than any stated margin, and it's otherwise too close to tell if one is within that margin. Signs are counted likewise. A percentage is null where the mean size is within the margin. Agreement between methods doesn't show that they're right.", "quantities": [{"quantity": "the resistivity at 10 nm and 295 K, in µΩ cm", "methods_and_checks": ["Plane-wave PAW DFT, on perfect crystals, each at its functional's own 0 K lattice. Each film or square line is a flawless single crystal at 295 K, with the bulk's bands, and with walls that are assumed to scatter every electron diffusely. Grain boundaries, liners, surface states and confinement are left out, so the narrowest widths only show that model's limit. It's solved in the relaxation-time approximation, in which each state takes the transport time of the nearest patch of the Fermi surface in the bulk's full Boltzmann solution for scattering by phonons. A mean is over 192 evenly spread orientations, as for long grains in series. This model passed its lab check on elemental metals' films. With diffuse faces the main method differed from 16 measured rises in resistivity of thin single-crystal films, of 6 elemental metals and nearly all from one laboratory, by 39% on average (12 too low), where our limit for passing is 50%, and gave about half of the one magnet's. It differed from 12 less certain values by a factor of 1.5 on average. An earlier study of this model missed a stricter limit on more films. Lines are unchecked. No compound has a firm check. The indices count a conventional cell whose a, b and c are 4.97, 4.97 and 7.82 Å."], "members": [{"member": "(0001), with the current along [11-20]", "r²SCAN": 16.8, "PBEsol": 16.5, "RPBE": 19.4}, {"member": "(0001), with the current at right angles to [11-20]", "r²SCAN": 16.8, "PBEsol": 16.5, "RPBE": 19.4}, {"member": "(10-10), with the current along [-12-10]", "r²SCAN": 15.5, "PBEsol": 15.2, "RPBE": 18.3}, {"member": "(10-10), with the current at right angles to [-12-10]", "r²SCAN": 7.54, "PBEsol": 7.43, "RPBE": 8.67}, {"member": "(11-20), with the current along [0001]", "r²SCAN": 7.5, "PBEsol": 7.36, "RPBE": 8.58}, {"member": "(11-20), with the current at right angles to [0001]", "r²SCAN": 21.3, "PBEsol": 20.9, "RPBE": 23.4}, {"member": "(10-11), with the current along [-12-10]", "r²SCAN": 16.9, "PBEsol": 16.6, "RPBE": 19.7}, {"member": "(10-11), with the current at right angles to [-12-10]", "r²SCAN": 11.3, "PBEsol": 11.0, "RPBE": 12.8}], "agreement": {"margin": 0.2, "all methods": {"on_each_member's_sign": {"agree": 8, "disagree": 0}, "on_each_pair's_order": {"agree": 24, "disagree": 0, "too_close_to_tell": 4}}, "PBEsol against r²SCAN": {"on_each_member's_sign": {"agree": 8, "disagree": 0}, "on_each_pair's_order": {"agree": 24, "disagree": 0, "too_close_to_tell": 4}, "mean_difference": -0.269, "mean_absolute_difference_as_percent_of_the_mean_size": 1.9, "mean_absolute_difference_in_changes_between_members_as_percent_of_their_mean_size": 1.8}, "RPBE against r²SCAN": {"on_each_member's_sign": {"agree": 8, "disagree": 0}, "on_each_pair's_order": {"agree": 24, "disagree": 0, "too_close_to_tell": 4}, "mean_difference": 2.08, "mean_absolute_difference_as_percent_of_the_mean_size": 14.6, "mean_absolute_difference_in_changes_between_members_as_percent_of_their_mean_size": 15.0}}}]}